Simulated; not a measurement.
{"property": "capture of carriers at a defect's level", "host": "Hf₀.₅Zr₀.₅O₂ in hafnia's polar orthorhombic form, with Hf and Zr in alternate (001) planes", "formula": "HfZrO4", "space_group": "Pc", "defect": "C on a site of O next to Mg on a site of Hf", "symbol": "C_O–Mg_Hf", "level": "(0/-1)", "lies_on": "site 2 of O's 4 kinds (2 Hf and 1 Zr at a mean 2.11 Å in the crystal)", "series": ["Capture at the levels of C_O–Mg_Hf in Hf₀.₅Zr₀.₅O₂ in hafnia's polar orthorhombic form, with Hf and Zr in alternate (001) planes", "Capture at the (0/-1) level of C_O in Hf₀.₅Zr₀.₅O₂ in hafnia's polar orthorhombic form, with Hf and Zr in alternate (001) planes, alone and with a neighbouring defect", "Capture at the (0/-1) level of Mg_Hf in Hf₀.₅Zr₀.₅O₂ in hafnia's polar orthorhombic form, with Hf and Zr in alternate (001) planes, alone and with a neighbouring defect"], "method": "Every value is calculated by DFT, and not measured, in our plane-wave PAW DFT code. Each is under its method's name: the screened hybrid HSE06; DD-r²SCAN, which is r²SCAN with a share of 1/ε∞ = 0.205 of unscreened exact exchange; the middle-range hybrid HISS; or plain r²SCAN, whose gap is too narrow. The cell has 144 sites, on r²SCAN's lattice, with one mean-value k-point and smooth cutoffs centred on 510 eV (HSE06 and HISS) and 540 eV (DD-r²SCAN and r²SCAN). Each charge's start came from a search of many sites, shapes and spins in r²SCAN and HSE06, on an earlier build. HSE06 relaxed those starts. To find two states that a downhill path joins, one charge's structure is then given the other charge and relaxed. Each method relaxed both states at those spins, and followed each along the line through the minima, with closed shells kept unpolarised. Lower electronic states were searched for at both minima's structures, and not at the other points. The points take a looser SCF tolerance than the default, which moved a test's energy by under 0.2 meV. Where the carrier leaves its orbital on the defect, the difference of the two curves is extended as a straight line. Levels have Kumagai and Oba's correction (Phys. Rev. B 89, 195205), and count from that method's own band edges. The ions beyond the cell are added, as a second vibration that a point charge displaces, to the relaxation energies, Huang–Rhys factors, light, barriers and cross-sections. Cross-sections follow Alkauskas, Yan and Van de Walle (Phys. Rev. B 90, 075202), on each method's anharmonic curves. All take HSE06's electron–phonon coupling with the bands within 26 meV of the edge, uncorrected for the cell's charge, and a point charge's Sommerfeld factor at HSE06's harmonic mean mass. That analysis is by our own code. There is no spin–orbit coupling, dispersion term, vibrational entropy or narrowing of the gap by vibrations.", "lab_check": {"result": "This kind missed most of the marks that were set before it was compared with measurements. Only its levels passed. The figures are HSE06's, mostly for Si, Ge and GaN, and no gate oxide or silicon nitride was checked.", "levels": "Passed in HSE06 and DD-r²SCAN, and missed in the other two. 55 of 57 were found, and missed by 0.13 eV on average (10% of the gap), and by up to 0.67. DD-r²SCAN's missed by 0.13, HISS's by 0.18 and r²SCAN's by 0.28. Differences within a host missed by 0.14 eV, which is 90% of their mean size, though those over 0.2 eV had the right sign in 93% of pairs. The only three in oxides (Ga₂O₃ and ZnO) were all about 0.4 eV too shallow (34 to 71% of their depth). HSE06's gaps of GaN and AlN are 8% too narrow, and the other hybrids' 5 to 16% too wide. Oxides' gaps may be further off.", "relaxation_energies": "Missed. 20 were too large by 0.17 eV on average (53% of the measured mean), as an offset and not a factor, and the other hybrids' were larger still. In GaN about 0.07 eV of that comes from how the measured ones are defined. Changes within a host were good to 28%, and those over 0.1 eV had the right sign in 96% of pairs. Ten phonon energies were 37% too low, largely as they leave out the ions beyond the cell.", "light": "Missed. All 16 energies were too low, by 0.45 eV on average (17%; DD-r²SCAN's missed by 12% and HISS's by 11%) and by up to 1.3 in ZnO, though changes over 0.2 eV within a host all had the right sign. Ten widths in GaN were within 11% on average, but their order was unreliable.", "cross_sections": "Missed badly. 30 of 44 got a value. The 16 that release under three times their relaxation energy were off by a median factor of 10, and by up to 10⁵. The other 14 were off by a median factor of about 6,000, and by up to 10¹⁰ or more, nearly all too low, as were all 7 at attractive centres.", "barriers": "Missed. The cross-sections' own had a value for only 11, which missed by 0.02 eV on average, or as much as their size. Of the 16 classical barriers on the curves, 8 were under 0.1 eV, and the rest were 0.12 to 2.3 eV. So a high barrier or a small cross-section here doesn't show that the real capture is slow."}, "known_error": "A random sample, of 69 levels of 25 defects, was repeated in HSE06 in a cell about twice as large, at one k-point. In gaps over 2 eV the levels moved by 0.3% of the gap on average, the relaxation energies by 1.5% of their mean and the barriers by 5% of theirs. In narrower gaps those were 1.3%, 7% and 27%, the last mostly in a few cases. Cross-sections typically moved under twofold, but at worst by over 10⁵ (in Ge). By the later, fuller set of those repeats, about one in nine distances between the minima, and one in seven Huang–Rhys factors, moved by 10% or more. Searching 26 crossings in all coordinates changed their barriers by about 20% of their mean, and lowered 5 by over 0.1 eV. In a small cell, VASP's HSE06 repeated 172 sums of the two relaxation energies to 0.3% of their mean in the wider gaps, and to 0.5% in the narrower. In one more it ended in another electronic state, and was 55% higher. A barrier that rests on an extended curve is rough. Searching 61 defects again, with three times the random moves, found a lower state at 7 of their 183 stable charges (4%).", "definitions": "Q is the mass-weighted distance along the straight line from the higher charge's minimum (x = 0) to the lower's (x = 1). A charge's relaxation energy is its energy at the other's structure above its own minimum. Its phonon energy is from the cell's curvature along Q about that minimum, and its Huang–Rhys factor counts the phonons in its relaxation. A barrier on the curves is the least classical energy at which the two states meet, with the carrier at its band's edge. Tunnelling or a crossing off the line can make a real activation energy far lower, and a repulsive centre's field adds to it. Marcus's is (released − λ)²/4λ, for the mean relaxation energy λ, where the two are within twofold. A capture is inverted if it releases more than the final charge's relaxation energy. Light's energies are vertical ones, between the level and that band's edge. They're given where they lie in the gap and both charges keep the carrier on the defect, and don't show that it glows. A width is at half height, for a Gaussian. It takes one vibration along the line for all those in the cell, and so is narrower than they would give wherever soft and stiff ones both take part. A cross-section is for direct capture by many phonons alone, into one final structure, and is the coefficient over √(3kT/m), with the density-of-states mass. It leaves out capture through excited or hydrogen-like states, other vibrations, Auger capture and light, so a real one can be far larger. The carrier is taken to be in its band, though many oxides trap holes by themselves. A host's atom between the sites, with an empty site beside it, has sometimes just swung aside by about 1 Å, with its bonds whole. A small v is a vacancy.", "notes_with_values_in_HSE06_unless_they_name_another_method": ["In this host HSE06 traps a hole with no defect, about 0.35 eV from its band's edge. So a defect binds one only by as much as its level is deeper than that.", "Some of these results are doubtful; see the notes after them."], "band_gap_eV": {"HSE06": 5.62, "DD-r²SCAN": 6.33, "HISS": 6.49, "r²SCAN": 4.47}, "level_above_valence_band_eV": {"HSE06": 3.61, "DD-r²SCAN": 4.04, "HISS": 4.31, "r²SCAN": 2.83}, "distance_between_the_minima_u½Å": {"HSE06": 2.78, "DD-r²SCAN": 2.68, "HISS": 2.55, "r²SCAN": 2.65}, "longest_move_of_an_atom_Å": {"HSE06": 0.16, "DD-r²SCAN": 0.16, "HISS": 0.14, "r²SCAN": 0.14}, "part_of_each_relaxation_energy_from_ions_beyond_the_cell_eV": 0.29, "states": [{"charge": 0, "net_spin_μB": 2, "structure_in_HSE06": "One Mg lies 0.40 Å from a 7-fold site of Hf, with 6 O at 1.94 to 2.30 Å and 1 C at 2.32 Å. One C lies 0.59 Å from a 3-fold site of O, with 1 O at 1.30 Å, 1 Hf at 2.27 Å, 1 Mg at 2.32 Å and 2 Zr at 2.49 to 2.75 Å. Those two atoms are 2.32 Å apart. Of the host's other atoms, these have drawn apart: Hf–O from 2.14 to 3.14 Å.", "relaxation_energy_eV": {"HSE06": 1.18, "DD-r²SCAN": 1.19, "HISS": 1.22, "r²SCAN": 1.09}, "phonon_energy_meV": {"HSE06": 31, "DD-r²SCAN": 33, "HISS": 35, "r²SCAN": 31}, "Huang_Rhys_factor": {"HSE06": 32.0, "DD-r²SCAN": 31.0, "HISS": 30.0, "r²SCAN": 29.0}}, {"charge": -1, "net_spin_μB": 1, "structure_in_HSE06": "One Mg lies 0.34 Å from a 7-fold site of Hf, with 6 O at 1.96 to 2.44 Å and 1 C at 2.32 Å. One C lies 0.66 Å from a 3-fold site of O, with 1 O at 1.39 Å, 1 Hf at 2.21 Å, 2 Zr at 2.31 to 2.54 Å and 1 Mg at 2.32 Å. Those two atoms are 2.32 Å apart. Of the host's other atoms, these have drawn apart: Hf–O from 2.14 to 3.02 Å.", "relaxation_energy_eV": {"HSE06": 1.04, "DD-r²SCAN": 1.06, "HISS": 1.11, "r²SCAN": 0.96}, "phonon_energy_meV": {"HSE06": 29, "DD-r²SCAN": 31, "HISS": 33, "r²SCAN": 29}, "Huang_Rhys_factor": {"HSE06": 29.0, "DD-r²SCAN": 29.0, "HISS": 28.0, "r²SCAN": 26.0}}], "electron_capture": {"reaction": "C_O–Mg_Hf(0) + e⁻ → C_O–Mg_Hf(-1)", "centre": "neutral", "energy_released_eV": {"HSE06": 2.01, "DD-r²SCAN": 2.29, "HISS": 2.19, "r²SCAN": 1.64}, "Marcus's_barrier_eV": {"HSE06": 0.18, "DD-r²SCAN": 0.3, "HISS": 0.22, "r²SCAN": 0.09}, "emitted_light_eV": {"HSE06": 0.97, "DD-r²SCAN": 1.23, "HISS": 1.08, "r²SCAN": 0.68}, "its_width_at_0_K_eV": {"HSE06": 0.48, "DD-r²SCAN": 0.5, "HISS": 0.52, "r²SCAN": 0.47}, "absorbed_light_that_frees_the_carrier_eV": {"HSE06": 3.18, "DD-r²SCAN": 3.48, "HISS": 3.41, "r²SCAN": 2.73}, "direct_multiphonon_cross_section_at_300_K_cm²": {"HSE06": 1.7e-17, "DD-r²SCAN": 6.4e-19, "HISS": 6.8e-18, "r²SCAN": 2.9e-16}, "its_range_among_the_hybrids_in_decades": 1.4, "in_HSE06": {"coupling_eV_per_u½Å": 0.021, "coupling_taken_at": "C_O–Mg_Hf(-1)", "Sommerfeld_factor_at_300_K": 1.0, "coefficient_at_300_K_cm³_per_s": 1.5e-10, "cross_section_cm²": {"150 K": 7.6e-18, "450 K": 4.3e-17}, "its_activation_energy_near_300_K_eV": 0.05}}, "hole_capture": {"reaction": "C_O–Mg_Hf(-1) + h⁺ → C_O–Mg_Hf(0)", "centre": "attractive", "energy_released_eV": {"HSE06": 3.61, "DD-r²SCAN": 4.04, "HISS": 4.31, "r²SCAN": 2.83}, "Marcus's_barrier_eV": {"HSE06": 1.41, "DD-r²SCAN": 1.88, "HISS": 2.11, "r²SCAN": 0.79}, "emitted_light_eV": {"HSE06": 2.43, "DD-r²SCAN": 2.85, "HISS": 3.08, "r²SCAN": 1.74}, "its_width_at_0_K_eV": {"HSE06": 0.54, "DD-r²SCAN": 0.55, "HISS": 0.56, "r²SCAN": 0.53}, "absorbed_light_that_frees_the_carrier_eV": {"HSE06": 4.65, "DD-r²SCAN": 5.11, "HISS": 5.42, "r²SCAN": 3.79}, "doubts_on_the_cross_section": "In HSE06 the capture releases over three times its relaxation energy, where one vibration gives far too little, and other routes usually take over. An attractive centre often captures much faster through its hydrogen-like states.", "direct_multiphonon_cross_section_at_300_K_cm²": {"HSE06": "under 1e-24", "DD-r²SCAN": "under 1e-24", "HISS": "under 1e-24", "r²SCAN": 3.5e-21}, "in_HSE06": {"coupling_eV_per_u½Å": 0.0075, "coupling_taken_at": "C_O–Mg_Hf(0)", "Sommerfeld_factor_at_300_K": 9.0}}, "agreement_between_methods": {"the_level_lies": {"in the gap's upper half": "HSE06, DD-r²SCAN, HISS and r²SCAN"}, "the_lower_barrier_on_the_curves_is": {"the electron's": "HSE06, DD-r²SCAN, HISS and r²SCAN"}, "the_electron's_capture_is": {"inverted": "HSE06, DD-r²SCAN, HISS and r²SCAN"}, "the_hole's_capture_is": {"inverted": "HSE06, DD-r²SCAN, HISS and r²SCAN"}, "range_of_λ_among_the_hybrids_as_percent_of_its_mean": 5}, "atoms_in_HSE06": {"orbital_that_takes_the_carrier": "By Löwdin's projections at x = 0.5 and one k-point, which can make like atoms differ, it has 45% on C1 (mostly p), 13% on O1 (mostly p), 11% on Hf1 (mostly d), 11% on Zr1 (mostly d) and 6% on Zr2 (mostly d), and 2% on the half of the atoms that is furthest from the defect.", "bonds_and_near_distances_that_change_most_Å_from_0_to_-1": ["Zr2–C1 2.753 → 2.536", "Zr1–O9 2.234 → 2.434", "O5–Mg1 2.264 → 2.444", "Zr1–C1 2.487 → 2.307", "O6–Mg1 2.305 → 2.180", "Zr2–O1 2.257 → 2.137"], "columns": "atom | place at x = 0, in Å from the defect's middle | move to x = 1, in Å | moments at x = 0 and 1, in μB | Bader charges likewise", "nearest_atoms": ["Mg1 | -0.64 -0.83 0.49 | 0.06 0.13 0.08 | 0.05 0.03 | 1.76 1.76", "C1 | 0.64 0.83 -0.49 | -0.01 0.07 -0.11 | 0.95 0.48 | -0.07 -0.55", "O1 | -0.65 0.95 -0.50 | -0.10 0.04 0.00 | 0.34 0.14 | -1.33 -1.31", "O2 | -2.04 -1.53 1.64 | 0.02 0.01 -0.02 | 0.00 0.00 | -1.42 -1.43", "O3 | 0.66 -1.91 1.63 | 0.02 0.01 0.02 | 0.01 0.00 | -1.43 -1.42", "O4 | 0.52 -1.85 -0.98 | -0.03 0.03 0.04 | 0.04 0.04 | -1.43 -1.43", "O5 | -2.22 -1.54 -0.97 | -0.03 -0.03 -0.03 | 0.00 0.00 | -1.40 -1.38", "Hf1 | 2.12 2.33 0.36 | -0.05 -0.06 0.00 | 0.18 0.09 | 2.69 2.66", "O6 | -0.06 0.49 2.29 | -0.01 -0.01 0.04 | 0.02 0.00 | -1.35 -1.37", "Zr1 | 1.70 -0.52 -2.29 | -0.09 0.11 0.07 | 0.14 0.07 | 2.69 2.63", "O7 | 0.44 3.32 -0.98 | -0.01 0.05 0.02 | 0.04 0.04 | -1.38 -1.37", "O8 | 0.00 0.55 -3.08 | -0.04 0.00 -0.10 | 0.02 0.00 | -1.35 -1.35", "Zr2 | -0.82 2.25 -2.33 | 0.05 -0.07 0.07 | 0.07 0.04 | 2.72 2.68", "O9 | 3.30 -1.48 -3.52 | 0.04 -0.03 -0.02 | 0.01 0.00 | -1.38 -1.38"]}, "curves_in_HSE06": {"columns": "x | Q in u½Å | the cell's energy in eV above its own minimum, of C_O–Mg_Hf(0) | of C_O–Mg_Hf(-1). Brackets mark a point that the curve leaves out, as one charge's electrons are changing their state there or before it, and a dash one that wasn't obtained.", "points": ["-1.64 | -4.55 | 2.611 | –", "-1.22 | -3.38 | 1.409 | (3.380)", "-0.81 | -2.24 | 0.607 | 2.388", "-0.39 | -1.10 | 0.143 | 1.442", "0.00 | 0.00 | 0.000 | 0.753", "0.25 | 0.69 | 0.056 | 0.429", "0.50 | 1.39 | 0.224 | 0.193", "0.75 | 2.08 | 0.503 | 0.049", "1.00 | 2.78 | 0.893 | 0.000", "1.42 | 3.96 | 1.812 | 0.150", "1.84 | 5.12 | 3.048 | 0.617", "2.25 | 6.25 | 4.561 | 1.420", "2.66 | 7.39 | (6.091) | 2.623"]}, "host_crystal": {"primitive_cell_Å": ["0.0000 5.0511 0.0000", "-0.0077 0.0000 5.0781", "5.2654 0.0000 -0.0080"], "supercell_matrix": [[-2, 1, -1], [1, -2, -1], [-1, -2, 1]], "nearest_image_Å": 12.5, "means_over_directions_in_r²SCAN": {"optical_permittivity": 4.88, "static_permittivity": 23.6, "mean_longitudinal_optical_phonon_meV": 83}, "masses_of_one_band_and_valley_in_HSE06": {"electron": {"density_of_states": 1.8, "harmonic_mean": 1.8}, "hole": {"density_of_states": 2.5, "harmonic_mean": 1.7}}}, "notes_on_the_results": {"notes_with_values_in_HSE06_unless_they_name_another_method": ["C_O–Mg_Hf(0) is never the lowest charge (a negative U), by at least 0.04 eV: +2 and -1 are equal at 3.65 eV from the valence band's edge."]}, "run_times": ["HSE06 relaxation and search for lower electronic states in our DFT code, 3 runs (144 atoms): 35 to 45 s each on one H100.", "HSE06 in our DFT code: both charges' relaxations, the points of both curves, and the searches for lower electronic states (144 atoms): 271 s on one H100.", "HSE06 relaxation of the perfect supercell, and band edges in the primitive cell, in our DFT code (144 atoms): 24 s on one H200.", "HSE06 electron–phonon couplings with the band edges in our DFT code (144 atoms): 187 s on one H100.", "DD-r²SCAN in our DFT code: both charges' relaxations, the points of both curves, and the searches for lower electronic states (144 atoms): 325 s on one H100.", "DD-r²SCAN relaxation of the perfect supercell, and band edges in the primitive cell, in our DFT code (144 atoms): 24 s on one H200.", "HISS in our DFT code: both charges' relaxations, the points of both curves, and the searches for lower electronic states (144 atoms): 401 s on one H100.", "HISS relaxation of the perfect supercell, and band edges in the primitive cell, in our DFT code (144 atoms): 34 s on one H200.", "r²SCAN in our DFT code: both charges' relaxations, the points of both curves, and the searches for lower electronic states (144 atoms): 1,345 s on 32 vCPUs (Intel Xeon 6975P-C).", "r²SCAN relaxation of the perfect supercell, and band edges in the primitive cell, in our DFT code (144 atoms): 17 s on 32 vCPUs (AMD EPYC)."]}